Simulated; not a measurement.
{"material": "amorphous Ge₃₆As₂₂Te₄₂", "family": "selector and phase-change alloys", "design": {"base": "Te", "second": "Ge", "second_percent": 36, "third": "As", "third_percent": 22, "fourth": null, "fourth_percent": 0}, "nominal_atomic_percent": {"As": 22.0, "Ge": 36.0, "Te": 42.0}, "method": "One cell of this glass, which learned potentials quenched from the melt and DFT then relaxed. One cell's values scatter about the glass's. The melts were cooled under a load, which was chosen to bring six trial glasses near their measured densities. So fast a quench leaves more disorder than a real glass has, and the composition may really crystallise or unmix. The cells were relaxed in r²SCAN+rVV10 at one k-point, without spin, first by VASP and then more tightly by our DFT code, which moved this cell's atoms by up to 0.51 Å. The density, the neighbours, the spectrum and HSE06's levels are our DFT code's, of the cells as it left them. The moduli, the formation energy and any dielectric constant are VASP's, of the cells as VASP had left them. A cell counts as relaxed if no force is over 0.15 eV/Å. A learned potential proposes how the ions follow a strain or a field, and directions in which it slides are pinned. That can leave one cell's modulus a fifth too high. The moduli are Voigt's averages, an upper bound. Neighbours are counted within 0.4 Å of the sum of their covalent radii but not across four-membered rings, and their means are over the atoms. The mean bond length averages each kind of bond's median. The formation energy is from the elements' crystals and molecules, whose runs had their own cutoff and k-meshes, with no correction. The electrons' responses are plain r²SCAN's. The spectrum is our DFT code's, of independent electrons on a 2×2×2 mesh, with the empty bands raised by HSE06's shift. Tauc's line is fitted where α is 100,000 to 400,000 per cm. The index is at 1550 nm, from that spectrum alone. The index leaves out the defects' absorption, below the Tauc gap or under 0.25 eV in r²SCAN. A nearly gapless cell's index can be a fifth from the others'. In plain r²SCAN this cell's gap is 0.33 eV at Γ, but it has none on the spectrum's mesh, so a gap at Γ overstates its band gap.", "check_against_measurements": {"summary": "Against measurements on chalcogenide films and glasses, this method's mean error, and its root-mean-square error in a change, were: density 3% low and 4% (32 cases, and 1 with no value); Young's modulus 14% low and 20% (32 cases); index 7% high and 11% (18 cases); dielectric constant κ 4% high and 24% (8 cases, and 2 with no value); Tauc gap 22% low and 29% (27 cases). Over amorphous materials of all sorts, they were 1% high and 2% for 50 bond lengths, and 1% high and 13% for 53 coordination numbers. Between like materials the Tauc gap did no better than predicting no change. There were too few cases to judge dielectric constant κ. No formation energy or thermal conductivity was compared. The check didn't have our DFT code's relaxation, spectra and levels, so the errors with those are untested.", "properties": {"density": {"bar": "met", "least_change_taken_as_resolved": "10%"}, "Young's modulus": {"bar": "missed, with an error in a change of 20%, against a bar of 13% and 44% for predicting no change", "least_change_taken_as_resolved": "22%"}, "refractive index": {"bar": "missed, with an error in a change of 11%, against a bar of 3.5% and 22% for predicting no change", "least_change_taken_as_resolved": "13%"}, "mean bond length": {"bar": "missed, with an error in a change of 2.7% among films, against a bar of 2% and 22% for predicting no change", "least_change_taken_as_resolved": "4%"}, "mean coordination number": {"bar": "missed, with an error in a change of 13% (15% among films), against a bar of 10% and 69% for predicting no change", "least_change_taken_as_resolved": "17%"}}, "failed": {"Tauc gap, between like materials": "an error in a change of 29%, against a bar of 9% and 24% for predicting no change"}}, "atoms_in_the_cell": {"As": 22, "Ge": 36, "Te": 42}, "density_g_per_cm3": 5.495, "youngs_modulus_gpa": null, "mean_coordination": 2.96, "mean_bond_length_angstrom": 2.647, "formation_energy_ev_per_atom": 0.084, "refractive_index": 4.79, "tauc_gap_ev": 0.313, "bulk_modulus_gpa": null, "shear_modulus_gpa": null, "hse06_gap_between_levels_at_gamma_ev": 0.441, "failures": ["It gave no response to a field. As VASP had left it, its gap in r²SCAN is under 0.25 eV, which is too narrow for a finite field."], "structure_from_the_learned_potential": {"cubic_cell_side_angstrom": 14.299, "positions_angstrom": {"As": [[0.562, 12.995, 6.558], [10.919, 3.982, 12.739], [11.873, 5.048, 10.702], [10.731, 7.336, 3.659], [12.829, 3.339, 14.259], [8.711, 12.614, 7.026], [2.398, 0.111, 3.692], [10.621, 9.433, 0.198], [7.964, 13.764, 10.43], [10.132, 2.883, 5.473], [3.566, 7.079, 7.266], [11.258, 7.24, 13.612], [10.977, 5.618, 1.873], [12.169, 11.12, 13.612], [9.746, 12.184, 11.139], [13.416, 5.328, 1.338], [13.678, 7.1, 13.858], [8.661, 12.231, 13.361], [11.507, 14.236, 8.351], [10.647, 4.254, 7.587], [8.014, 0.281, 12.797], [1.191, 6.648, 10.165]], "Ge": [[0.817, 12.669, 8.933], [6.396, 2.412, 3.626], [4.816, 4.391, 14.278], [3.709, 13.531, 1.827], [5.278, 4.773, 10.728], [6.524, 12.091, 5.854], [8.972, 10.099, 7.238], [2.872, 13.044, 5.71], [14.158, 11.543, 0.93], [2.364, 12.782, 12.822], [3.373, 6.306, 11.235], [5.777, 10.449, 2.3], [13.835, 0.777, 11.381], [11.358, 11.225, 3.914], [8.19, 7.682, 4.067], [9.843, 0.986, 9.877], [5.763, 2.874, 7.883], [5.086, 8.657, 5.83], [9.608, 10.048, 9.733], [14.149, 1.283, 6.075], [4.333, 12.374, 9.497], [13.99, 5.667, 11.838], [11.752, 0.953, 5.148], [11.853, 7.311, 5.953], [3.647, 5.359, 5.561], [2.272, 5.753, 3.599], [0.303, 10.557, 5.073], [10.921, 7.287, 11.198], [13.643, 5.765, 7.516], [5.856, 13.753, 13.575], [5.489, 5.837, 1.997], [3.797, 2.089, 4.087], [14.283, 6.559, 4.123], [3.882, 9.152, 13.195], [10.376, 3.465, 3.002], [11.648, 9.214, 2.417]], "Te": [[3.753, 0.913, 14.061], [4.773, 8.416, 10.725], [12.74, 12.625, 10.122], [13.357, 4.214, 5.315], [6.129, 5.621, 8.405], [1.009, 7.735, 6.426], [0.602, 3.34, 12.643], [6.379, 13.141, 1.871], [0.142, 14.033, 13.932], [3.329, 10.606, 4.844], [2.512, 3.551, 2.27], [13.174, 1.97, 8.542], [12.113, 9.138, 9.869], [8.445, 8.024, 10.968], [5.311, 11.61, 12.175], [7.819, 1.592, 5.74], [9.797, 13.321, 4.691], [2.722, 11.256, 1.034], [12.102, 1.535, 2.627], [6.165, 10.267, 7.83], [4.835, 14.027, 7.113], [2.19, 10.43, 9.321], [1.337, 4.361, 8.887], [6.603, 9.316, 14.266], [8.758, 3.29, 9.213], [3.105, 3.006, 6.538], [13.578, 12.657, 3.364], [14.25, 9.0, 2.444], [9.529, 6.607, 7.147], [1.211, 10.265, 11.921], [4.99, 2.231, 10.461], [2.34, 0.022, 10.226], [11.907, 10.112, 6.253], [6.883, 5.253, 12.686], [3.779, 7.726, 2.735], [8.195, 2.954, 1.657], [8.164, 10.314, 3.686], [10.728, 12.886, 0.581], [11.144, 1.363, 12.186], [2.981, 6.401, 13.8], [6.139, 4.979, 4.502], [7.734, 7.09, 1.384]]}}, "structure_relaxed_by_dft": {"cubic_cell_side_angstrom": 14.273, "positions_angstrom": {"As": [[0.571, 12.825, 6.63], [10.96, 3.88, 12.757], [11.922, 4.948, 10.719], [10.673, 7.294, 3.516], [12.896, 3.258, 14.273], [8.719, 12.563, 7.069], [2.079, 0.201, 3.748], [10.575, 9.4, 0.069], [7.878, 13.815, 10.396], [10.508, 2.918, 5.688], [3.513, 7.084, 7.238], [11.177, 7.146, 13.617], [10.888, 5.469, 1.857], [12.115, 11.145, 13.5], [9.648, 12.192, 11.009], [13.369, 5.244, 1.414], [13.6, 7.011, 13.902], [8.647, 12.295, 13.333], [11.409, 0.062, 8.257], [10.765, 4.521, 7.694], [7.936, 0.353, 12.747], [1.142, 6.703, 10.199]], "Ge": [[0.811, 12.636, 9.02], [6.399, 2.047, 4.031], [4.677, 4.289, 0.009], [3.788, 13.542, 2.114], [5.197, 4.75, 10.666], [6.526, 11.99, 5.946], [8.953, 10.034, 7.214], [2.821, 13.1, 5.678], [14.099, 11.498, 0.834], [2.365, 12.798, 12.886], [3.315, 6.294, 11.256], [5.884, 10.539, 2.238], [13.849, 0.888, 11.212], [11.05, 11.304, 3.59], [8.141, 7.458, 3.968], [9.763, 1.124, 9.812], [5.671, 2.98, 7.6], [4.958, 8.73, 5.843], [9.514, 9.987, 9.728], [0.022, 1.006, 6.056], [4.29, 12.288, 9.536], [13.978, 5.633, 11.867], [11.887, 0.83, 5.11], [11.847, 7.347, 5.787], [3.598, 5.332, 5.513], [2.185, 5.856, 3.59], [0.154, 10.493, 4.797], [10.923, 7.19, 11.198], [13.67, 5.779, 7.426], [5.815, 13.749, 13.635], [5.551, 5.668, 2.011], [3.665, 2.112, 3.843], [14.149, 6.69, 4.174], [3.937, 9.096, 13.285], [10.34, 3.445, 3.211], [11.559, 9.218, 2.285]], "Te": [[3.701, 0.879, 14.249], [4.756, 8.403, 10.765], [12.639, 12.706, 10.036], [13.576, 4.211, 5.239], [6.046, 5.645, 8.35], [1.026, 7.854, 6.419], [0.673, 3.32, 12.648], [6.86, 13.06, 1.699], [0.055, 13.969, 13.693], [3.374, 10.699, 4.699], [2.228, 3.668, 2.179], [13.169, 2.013, 8.401], [12.045, 9.173, 9.965], [8.422, 7.843, 10.91], [5.3, 11.64, 12.126], [8.25, 1.675, 6.202], [9.595, 13.533, 4.745], [2.578, 11.394, 1.102], [11.985, 1.523, 2.582], [6.232, 10.112, 7.893], [4.938, 13.945, 7.026], [2.151, 10.377, 9.444], [1.388, 4.479, 8.846], [6.768, 9.266, 0.011], [8.871, 3.579, 9.255], [3.04, 2.935, 6.383], [13.469, 12.625, 3.238], [14.187, 9.01, 2.251], [9.553, 6.825, 7.125], [1.329, 10.193, 12.118], [5.232, 2.197, 10.147], [2.437, 0.025, 10.189], [11.804, 10.082, 5.979], [6.793, 5.114, 12.667], [3.976, 7.681, 2.792], [8.026, 2.935, 2.018], [8.062, 10.129, 3.85], [10.667, 12.776, 0.677], [11.194, 1.348, 12.069], [2.925, 6.377, 13.814], [6.073, 4.79, 4.535], [7.772, 6.972, 1.248]]}}, "structure_as_vasp_had_left_it": {"cubic_cell_side_angstrom": 14.303, "positions_angstrom": {"As": [[0.612, 12.844, 6.647], [10.948, 3.949, 12.805], [11.878, 5.002, 10.741], [10.681, 7.369, 3.565], [12.895, 3.335, 0.024], [8.819, 12.572, 7.047], [2.221, 0.135, 3.784], [10.555, 9.47, 0.105], [7.893, 13.842, 10.464], [10.317, 2.845, 5.561], [3.623, 7.041, 7.277], [11.207, 7.211, 13.684], [11.024, 5.57, 1.896], [12.072, 11.241, 13.551], [9.673, 12.253, 11.167], [13.486, 5.332, 1.388], [13.645, 7.093, 13.892], [8.609, 12.368, 13.436], [11.412, 0.082, 8.28], [10.707, 4.379, 7.599], [7.905, 0.389, 12.806], [1.103, 6.735, 10.221]], "Ge": [[0.749, 12.62, 9.045], [6.5, 2.138, 3.54], [4.72, 4.33, 14.289], [3.757, 13.607, 2.007], [5.186, 4.784, 10.674], [6.585, 11.979, 6.003], [9.018, 10.036, 7.315], [2.908, 13.086, 5.756], [14.172, 11.485, 0.751], [2.346, 12.783, 12.907], [3.28, 6.311, 11.262], [5.684, 10.492, 2.254], [13.845, 0.916, 11.271], [11.337, 11.277, 3.765], [8.122, 7.509, 4.006], [9.772, 1.115, 9.867], [5.632, 2.913, 7.66], [5.13, 8.68, 5.92], [9.563, 10.074, 9.832], [14.287, 0.994, 6.048], [4.201, 12.245, 9.537], [13.955, 5.669, 11.874], [11.843, 0.805, 5.131], [11.93, 7.324, 5.776], [3.631, 5.312, 5.527], [2.187, 5.807, 3.61], [0.29, 10.525, 4.841], [10.913, 7.247, 11.263], [13.719, 5.811, 7.454], [5.764, 13.784, 13.6], [5.542, 5.752, 1.972], [3.736, 2.107, 4.0], [14.186, 6.669, 4.181], [3.915, 9.095, 13.292], [10.489, 3.478, 3.123], [11.59, 9.26, 2.296]], "Te": [[3.691, 0.952, 14.239], [4.716, 8.424, 10.757], [12.592, 12.746, 10.059], [13.582, 4.191, 5.297], [6.09, 5.65, 8.353], [1.105, 7.831, 6.398], [0.617, 3.347, 12.68], [6.549, 13.085, 1.789], [0.047, 13.991, 13.75], [3.574, 10.692, 4.786], [2.28, 3.594, 2.24], [13.222, 2.009, 8.405], [12.081, 9.225, 10.056], [8.419, 7.932, 10.965], [5.266, 11.67, 12.088], [8.018, 1.598, 5.779], [9.714, 13.312, 4.645], [2.852, 11.324, 1.131], [12.108, 1.496, 2.601], [6.315, 10.124, 7.97], [5.019, 13.973, 7.109], [2.032, 10.338, 9.525], [1.389, 4.501, 8.867], [6.734, 9.343, 0.027], [8.801, 3.488, 9.182], [2.973, 2.967, 6.494], [13.563, 12.655, 3.232], [14.213, 9.02, 2.308], [9.628, 6.786, 7.144], [1.26, 10.214, 12.236], [5.143, 2.217, 10.25], [2.395, 14.261, 10.239], [12.005, 10.075, 6.084], [6.796, 5.196, 12.663], [3.929, 7.701, 2.79], [8.291, 3.182, 1.723], [7.966, 10.176, 3.886], [10.657, 12.856, 0.714], [11.19, 1.404, 12.131], [2.901, 6.379, 13.829], [6.092, 4.782, 4.44], [7.774, 7.069, 1.262]]}}, "notes_on_the_results": {"why_null": "Values of youngs_modulus_gpa, bulk_modulus_gpa and shear_modulus_gpa that aren't known to be sound are left out."}, "run_times": ["melt and quench on a learned NEP in LAMMPS, and an anneal on PET-MAD-S 1.6, 6 runs (100 atoms): 1,049 to 1,240 s each on 4 vCPUs (AMD EPYC).", "r²SCAN+rVV10 relaxation in our DFT code, 6 runs (100 atoms): 56 to 299 s each on 8 vCPUs (AMD EPYC).", "r²SCAN optical spectrum and HSE06 levels in our DFT code, 6 runs (100 atoms): 106 to 347 s each on 16 vCPUs (AMD EPYC, Intel Xeon)."]}